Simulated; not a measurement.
{"formula": "Ba2LaNpS6", "space_group": "P2_1/c", "property": "band gap", "method": {"name": "HSE06, without phonons or spin–orbit coupling", "program": "dft", "known_error": "We have no test on such magnets, and in our tests on four magnetic dioxides of actinides HSE06 missed the measured gap by 0.3 eV on average."}, "notes": ["Whether the gap is direct is judged in the zone of the magnetic cell, which is twice as large as the crystal's primitive cell and folds its bands.", "Spin–orbit coupling, which is left out, splits a partly filled f shell, and may change this gap markedly.", "The remaining notes are on the crystal's structure and ground state.", "A partly filled 5f shell has several states in r²SCAN, and a calculation can end in one that is up to 0.1 eV per atom above the lowest, with another gap and another ranking of the magnetic orders.", "The ground state's moments on neptunium are the spins alone, without the orbital moments that spin–orbit coupling brings. The real moments on neptunium, and their order, may be quite different, or they may vanish.", "r²SCAN puts the filled 5f levels of neptunium too high and the empty ones too low, so the real gap may be much wider than r²SCAN's.", "r²SCAN+rVV10 can choose the wrong magnetic order, or give one to a crystal that really has none."], "values": {"band_gap_eV": 1.84, "gap_type": "direct", "least_direct_gap_eV": 1.84, "band_gap_with_spin_orbit_eV": null}, "structure": {"cell": {"a": 7.263, "b": 7.569, "c": 12.639, "beta": 124.58}, "sites": [["Ba", "4e", 0.2698, 0.0661, 0.7506], ["La", "2a", 0, 0, 0], ["Np", "2d", 0.5, 0, 0.5], ["S", "4e", 0.1632, 0.0278, 0.2619], ["S", "4e", 0.2584, 0.6886, 0.049], ["S", "4e", 0.3656, 0.2121, 0.0528]], "relaxed_in": "r²SCAN+rVV10", "starting_structure": "a calculated one from the Alexandria database"}, "ground_state": {"method": "r²SCAN+rVV10", "program": "dft", "energy_above_hull_meV_per_atom": 77, "band_gap_eV": 0.83, "band_gap_with_spin_orbit_eV": 0.78, "magnetic_order": "antiferromagnetic"}, "notes_on_the_results": {"notes": ["HSE06 with spin–orbit coupling isn't set up here for magnets. The change that the coupling makes in r²SCAN+rVV10 would leave a gap of 1.79 eV, but what it does to this partly filled shell there needn't hold in HSE06."]}, "run_times": {"this_property": ["HSE06 single point with band energies, 2 runs (40 atoms, 9 k-points, bands at 7 k-points, spin-polarised): 74 to 80 min each on 32 vCPUs (Intel Xeon).", "PBEsol+U single point, 2 runs (40 atoms, 2 k-points, spin-polarised): 41 s to 3.0 min each on 4 vCPUs (Intel Xeon).", "PBEsol+U search for the lowest filling of the orbitals (40 atoms, 2 k-points, spin-polarised, light settings): 9.0 min on 4 vCPUs (Intel Xeon).", "Together these used 83 vCPU-hours."]}}